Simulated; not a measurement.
{"formula": "HfNi6Si4", "space_group": "P-6m2", "property": "orbital make-up of the electronic states", "method": {"name": "r²SCAN, with Löwdin's projections of the states", "program": "our DFT code", "known_error": "In our tests on 61 crystals, our DFT code and VASP agreed within 0.05 eV on a centre and 1 point on a share nine times in ten, but another choice of orbitals often changes a share by 10 to 60% of itself, and typically moves a centre by 0.1 eV, or by 0.3 for an early metal's d and 0.7 for a metal's p."}, "notes": ["Our DFT code projects the states on free atoms' orbitals, made orthogonal by Löwdin's method, and our own script averages over energy, so counts and shares are approximate.", "A shell's centre is the mean energy of the middle 80% of its filled states, over all its element's atoms, and its marks are the means around their 10% and 90% points. Its count includes its share of the bonds, so a formally empty shell has one too.", "Energies are from the Fermi level, and states are counted down to −12 eV, or −17 for Hf 5d and Si 3p. A shell may have gaps between its marks, so its centre is a mean and needn't be a level. Weight in a distant band can pull a mark far out, and the centre too.", "Densities of states are of both spins, and are converged to about 5%, except beside narrow peaks and in dips. Those at the Fermi level are averaged over about 0.1 eV, so beside a steep edge they take in its tail.", "The rest of the states lies in shells that aren't named, such as most elements' outer s, or in no orbital, as between the atoms. Most metals' empty p shells aren't projected on, so their neighbours' counts and shares take in part of that weight.", "These states are calculated without spin–orbit coupling, which would split Hf 5d."], "values": {"filled_shells": {"Hf 5d": {"electrons_per_atom": 3.2, "centre_eV": -3.16, "lower_mark_eV": -7.7, "upper_mark_eV": -0.4}, "Ni 3d": {"electrons_per_atom": 8.9, "centre_eV": -2.67, "lower_mark_eV": -4.6, "upper_mark_eV": -1.2}, "Si 3p": {"electrons_per_atom": 3.1, "centre_eV": -4.71, "lower_mark_eV": -8.0, "upper_mark_eV": -1.5}}, "states_at_the_fermi_level_per_eV_per_atom": 0.67, "mean_states_per_eV_per_atom_in_ranges_from_the_fermi_level": {"−1.5 to 0 eV": 0.57, "−0.3 to 0 eV": 0.46, "0 to 0.3 eV": 0.45, "0 to 1.5 eV": 0.32}, "shares_at_the_fermi_level_percent": {"Ni 3d": 59, "Hf 5d": 18, "Si 3p": 17, "the rest": 7}, "states_at_the_fermi_level_per_eV_per_atom_of_its_element": {"Hf 5d": 1.29, "Ni 3d": 0.72, "Si 3p": 0.31}}, "structure": {"cell": {"a": 6.523, "c": 3.567}, "sites": [["Hf", "1a", 0, 0, 0], ["Ni", "3j", 0.5346, 0.4654, 0], ["Ni", "3k", 0.2012, 0.7988, 0.5], ["Si", "1c", "1/3", "2/3", 0], ["Si", "3k", 0.8074, 0.1926, 0.5]], "relaxed_in": "r²SCAN", "starting_structure": "a calculated one from the Alexandria database"}, "ground_state": {"method": "r²SCAN", "program": "our DFT code", "energy_above_hull_meV_per_atom": 0, "magnetic_order": "none"}, "notes_on_the_results": {"notes": ["Within 1.5 eV of the Fermi level the density of states, per eV and atom and averaged over about 0.1 eV, is highest (0.85) at the lower end of that range. Within 1.5 eV of the Fermi level it is lowest (0.20) at +1.00 eV."]}, "run_times": {"this_property": ["Our DFT code, r²SCAN single point with density of states (11 atoms, 490 k-points, 2,592-point k-mesh for the density of states): 33 s on 16 vCPUs (AMD EPYC)."]}}